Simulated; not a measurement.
{"formula": "Mo2N", "space_group": "Pmmn", "property": "plasma frequency and Fermi velocity", "method": {"name": "r²SCAN", "program": "The DFT code and BoltzTraP2 26.3.1", "known_error": "In our tests on 28 metals, its plasma frequencies missed the measured ones by 13% in the median and were mostly too high, most of all in the magnets Fe and FeSn, at 1.7 and 2.6 times the measured."}, "notes": ["BoltzTraP2 interpolated the bands from 462 irreducible k-points. The sums over the Fermi surface are at 300 K, without spin–orbit coupling. The plasma frequency is Drude's, unscreened. All electrons are taken to have one mean free path λ, which isn't calculated. Correlations that make electrons heavier are left out."], "values": {"plasma_frequency_eV": 4.36, "rms_fermi_velocity_1e5_m_per_s": 5.15, "resistivity_times_mean_free_path_1e-16_ohm_m2": 13.8, "lowest_plasma_frequency_eV": 2.97, "highest_plasma_frequency_eV": 6.0, "resistivity_times_mean_free_path_along_best_axis_1e-16_ohm_m2": 7.67, "resistivity_times_mean_free_path_along_worst_axis_1e-16_ohm_m2": 27.2}, "structure": {"origin_choice": 2, "cell": {"a": 2.882, "b": 4.187, "c": 5.944}, "sites": [["Mo", "2a", 0.25, 0.25, 0.1166], ["Mo", "2a", 0.25, 0.25, 0.6646], ["N", "2b", 0.25, 0.75, 0.6208]], "relaxed_in": "r²SCAN", "starting_structure": "a calculated one from the Open Quantum Materials Database"}, "ground_state": {"method": "r²SCAN", "program": "dft", "energy_above_hull_meV_per_atom": 2, "magnetic_order": "none"}, "notes_on_the_results": {"notes": ["The plasma frequency is 6.00 eV along a, 3.49 along b and 2.97 along c, with a root mean square of 4.36.", "The resistivity times λ is 7.67 × 10⁻¹⁶ Ω m² along a, 19.6 along b and 27.2 along c, with a harmonic mean of 13.8."]}, "run_times": {"this_property": ["r²SCAN single point with band energies, 2 runs (6 atoms, 600 k-points): 10 s (bands at 184 k-points) and 13 s (bands at 320 k-points) on 4 vCPUs (AMD EPYC).", "r²SCAN single point with band energies (6 atoms, 600 k-points, bands at 462 k-points): 7 s on 16 vCPUs (AMD EPYC).", "BoltzTraP2, band interpolation and Boltzmann transport, 2 runs (6 atoms, 7 bands): 5 s (462 irreducible k-points) and 6 s (184 irreducible k-points) on 4 vCPUs (Intel Xeon).", "Together these used 4.1 vCPU-minutes."]}}